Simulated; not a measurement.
{"formula": "CaAlSiO4(OH)", "space_group": "P2_12_12_1", "property": "dielectric response", "method": {"name": "r²SCAN perturbation theory, at 0 K", "program": "dft"}, "notes": ["Any group that turns in the real crystal, and would add to the static permittivity, is held here in one orientation.", "The indices and the reflectance, at normal incidence, hold well below the gap and above the vibrations, and the polarisability is by Clausius and Mossotti's relation. A single permittivity is a mean over directions, and the single index and the reflectance follow from the mean electronic permittivity. The principal indices are listed lowest first, and the birefringence is their spread.", "Tensors have x along a and y in the plane of a and b, and a Born tensor is that of the atom at its site's listed position, with a row for each direction of the field. An element's sites are numbered in the structure's order.", "The listed frequencies are harmonic, at Γ and transverse, with each degenerate set given once. Stability away from Γ wasn't calculated.", "The static permittivity is for a cell that keeps its shape, so it leaves out any part from a piezoelectric strain.", "The remaining notes are on the crystal's structure and ground state.", "The gap in r²SCAN is typically 20 to 30% too narrow, by our tests."], "caution": "Some of these results are doubtful; see the notes after them.", "values": {"static_permittivity": 8.75, "electronic_permittivity": 2.99, "ionic_permittivity": 5.76, "refractive_index": 1.73, "principal_refractive_indices": [1.716, 1.738, 1.738], "birefringence": 0.022, "reflectance_below_the_gap": 0.072, "electronic_polarisability_Å3_per_formula_unit": 8.14, "static_permittivity_tensor": [[9.05, 0, 0], [0, 9.25, 0], [0, 0, 7.95]], "electronic_permittivity_tensor": [[2.94, 0, 0], [0, 3.02, 0], [0, 0, 3.02]], "born_charges_e": [{"site": "Ca", "mean": 2.4, "tensor": [[2.43, 0.04, -0.02], [0.06, 2.29, 0.03], [0, 0.07, 2.49]]}, {"site": "Al", "mean": 3.02, "tensor": [[3.04, 0.01, 0.31], [-0.17, 2.93, -0.02], [0.26, 0.14, 3.09]]}, {"site": "H", "mean": 0.85, "tensor": [[0.36, -0.17, -0.07], [-0.18, 1.54, 0.59], [-0.07, 0.55, 0.66]]}, {"site": "Si", "mean": 3.17, "tensor": [[3.03, 0.12, 0.04], [0.16, 3.15, -0.11], [0.09, -0.09, 3.34]]}, {"site": "O1", "mean": -1.78, "tensor": [[-1.61, 0.06, 0.04], [0.08, -2.04, -0.23], [0, -0.24, -1.7]]}, {"site": "O2", "mean": -1.96, "tensor": [[-1.65, 0.08, 0.05], [0.04, -2.37, -0.49], [0.02, -0.38, -1.85]]}, {"site": "O3", "mean": -1.94, "tensor": [[-1.53, -0.14, 0.07], [-0.16, -2.26, -0.41], [0.07, -0.38, -2.02]]}, {"site": "O4", "mean": -1.88, "tensor": [[-2.06, -0.08, -0.38], [-0.04, -1.62, -0.12], [-0.36, -0.15, -1.96]]}, {"site": "O5", "mean": -1.89, "tensor": [[-1.99, 0.04, 0.38], [0.06, -1.62, 0.03], [0.39, 0.1, -2.05]]}], "infrared_active_frequencies_cm-1": [153, 171, 173, 187, 196, 198, 219, 223, 234, 245, 248, 251, 275, 282, 283, 284, 288, 301, 305, 312, 325, 327, 340, 343, 345, 350, 356, 377, 386, 399, 412, 424, 428, 440, 441, 444, 454, 468, 483, 494, 496, 514, 523, 525, 529, 546, 556, 560, 569, 586, 599, 601, 611, 613, 650, 725, 731, 782, 807, 812, 862, 873, 879, 890, 899, 902, 953, 963, 999, 1166, 1176, 1183, 1248, 1249, 1250, 2686, 2696, 2720], "permittivity_that_each_adds": [0.01, 0.01, 0.02, 0.03, 0.15, 0.0, 0.01, 0.45, 0.84, 0.02, 0.03, 0.04, 0.01, 0.02, 0.11, 0.0, 0.02, 0.0, 0.21, 0.21, 0.24, 0.22, 0.13, 0.06, 0.1, 0.06, 0.13, 0.14, 0.03, 0.02, 0.02, 0.55, 0.0, 0.0, 0.11, 0.12, 0.06, 0.25, 0.05, 0.0, 0.11, 0.0, 0.0, 0.0, 0.09, 0.05, 0.0, 0.01, 0.01, 0.07, 0.01, 0.06, 0.0, 0.0, 0.07, 0.0, 0.1, 0.13, 0.0, 0.01, 0.11, 0.09, 0.01, 0.01, 0.01, 0.07, 0.04, 0.08, 0.0, 0.01, 0.0, 0.0, 0.0, 0.0, 0.02, 0.02, 0.07, 0.0], "other_optical_frequencies_cm-1": [142, 173, 176, 194, 213, 219, 270, 287, 329, 330, 359, 387, 407, 434, 466, 503, 556, 579, 583, 648, 790, 858, 875, 928, 1162, 1256, 2694], "highest_polar_longitudinal_frequency_cm-1": 2795}, "structure": {"cell": {"a": 5.68, "b": 7.048, "c": 8.529}, "sites": [["Ca", "4a", 0.0297, 0.1376, 0.3361], ["Al", "4a", 0.243, 0.2612, 0.9951], ["H", "4a", 0.0189, 0.9777, 0.0081], ["Si", "4a", 0.0124, 0.6192, 0.8099], ["O", "4a", 0.0046, 0.1039, 0.0652], ["O", "4a", 0.0101, 0.9286, 0.5715], ["O", "4a", 0.0726, 0.7878, 0.9316], ["O", "4a", 0.2322, 0.1475, 0.79], ["O", "4a", 0.2417, 0.6122, 0.6924]], "relaxed_in": "r²SCAN", "starting_structure": "a measured one from the Crystallography Open Database"}, "ground_state": {"method": "r²SCAN", "program": "dft", "energy_above_hull_meV_per_atom": 0, "magnetic_order": "none"}, "notes_on_the_results": {"notes": ["Of the 5.76 that the ions add to the mean permittivity, 0.84 comes from the vibration at 234 cm⁻¹ (kinetic energy 54% Al, 28% O and 12% Ca) and 0.55 from that at 424 cm⁻¹ (64% O and 27% Al). The lowest vibration that adds 0.1 or more is at 196 cm⁻¹ (48% O, 33% Ca and 15% Al), and adds 0.15. The polar vibrations' mean frequency, weighted by what each adds and taken over inverse squares, is 323 cm⁻¹.", "The lowest optical vibration's kinetic energy is 39% O, 38% Ca and 20% Si, and the highest one's 93% H.", "A proton lies in a short hydrogen bond, which harmonic vibrations describe poorly."], "on_the_method": {"known_error": "In our tests against measurements, in r²SCAN, electronic permittivities of main-group and closed-shell compounds were typically 4% too high (65 crystals), and static ones under 20 were 4% off (85, mostly measured at room temperature), but no tested crystal was molecular or hydrogen-bonded."}}, "run_times": {"this_property": ["r²SCAN DFPT Γ-point phonons, permittivity and Born charges with their ground state (36 atoms, 24 k-points, further k-points of its own for the field's response): 73 s on 16 vCPUs (AMD EPYC)."]}}